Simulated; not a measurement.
{"formula": "Hf2ZrPd4Si4", "space_group": "Immm", "property": "relaxed structure and formation energy", "method": {"name": "r²SCAN", "program": "dft", "known_error": "On alloys and other crystals with few anions or none in our tests, it missed measured formation enthalpies by 0.05 eV per atom and volumes by 1.5% on average. Its competing phases and elements may have used any of our builds. Put on one zero, their energies agreed within 0.13 meV per atom in nine of ten, but about one magnetic run in fifty ended in another state."}, "notes": ["A learned potential took the relaxation's first steps, and DFT finished it. No distortion of lower symmetry was looked for, except any that an order of spins or orbitals brings, so the crystal may be unstable against one.", "The values with spin–orbit coupling rest on a further run, with no atom moved. All the others leave it out.", "The hull is built from a list of measured and predicted phases of these elements, in the same method. Most of those were relaxed by a learned potential and then loosely by DFT, which in a few left the potential's cell as it was.", "In our tests the cohesive energies of 22 transition metals missed by 0.4 eV per atom on average, and a compound carries its elements' errors in proportion.", "The states at the Fermi level are averaged over about 0.1 eV.", "A label such as Si1 counts that element's sites, in the structure's order.", "Our list of phases has no other structure of this formula, so none was compared."], "structure": {"cell": {"a": 3.966, "b": 6.778, "c": 13.045}, "sites": [["Hf", "4i", 0, 0, 0.3785], ["Zr", "2b", 0, 0.5, 0.5], ["Pd", "8l", 0, 0.2039, 0.1738], ["Si", "4g", 0, 0.3158, 0], ["Si", "4j", 0.5, 0, 0.2147]], "relaxed_in": "r²SCAN", "before_relaxation": {"source": "a calculated one from the Open Quantum Materials Database", "space_group": "Immm", "cell": {"a": 3.981, "b": 6.783, "c": 13.114}, "sites": [["Hf", "4i", 0, 0, 0.3794], ["Zr", "2b", 0, 0.5, 0.5], ["Pd", "8l", 0, 0.2044, 0.1737], ["Si", "4g", 0, 0.3154, 0], ["Si", "4j", 0.5, 0, 0.2143]]}}, "values": {"formation_energy_eV_per_atom": -0.901, "energy_above_hull_meV_per_atom": 11, "cohesive_energy_eV_per_atom": 5.76, "band_gap_eV": 0.0, "states_at_fermi_level_per_eV_per_atom": 0.16, "unenhanced_sommerfeld_coefficient_mJ_per_K2_per_mol_of_atoms": 0.37, "density_g_per_cm3": 9.34, "volume_Å3_per_atom": 15.94, "magnetic_order": "none", "formation_energy_with_spin_orbit_eV_per_atom": -0.899, "band_gap_with_spin_orbit_eV": 0.0, "states_at_fermi_level_with_spin_orbit_per_eV_per_atom": 0.15, "dimensions_of_bonding": 3, "is_polar": false, "nearest_neighbours_Å": {"Pd–Si": 2.39, "Zr–Si": 2.8, "Hf–Si": 2.83}, "neighbours": {"Hf": "6 Si (4 at 2.83 and 2 at 2.92 Å), 6 Pd (4 at 2.90 and 2 at 3.01 Å), 1 Hf at 3.17 Å and 2 Zr at 3.74 Å [2 more Si at 3.60 Å]", "Zr": "6 Si (2 at 2.80 and 4 at 2.92 Å), 8 Pd at 3.31 Å and 4 Hf at 3.74 Å", "Pd": "4 Si (1 at 2.39 and 3 at 2.48 Å), 3 Pd (1 at 2.76 and 2 at 2.88 Å), 3 Hf (2 at 2.90 and 1 at 3.01 Å) and 2 Zr at 3.31 Å", "Si1": "2 Pd at 2.39 Å, 1 Si at 2.50 Å, 4 Hf at 2.83 Å and 2 Zr at 2.92 Å", "Si2": "6 Pd at 2.48 Å, 1 Zr at 2.80 Å and 2 Hf at 2.92 Å"}, "shortest_distances_of_other_pairs_Å": {"Zr–Zr": 3.97}, "lowest_mixture_of_other_formulas": [{"formula": "HfPdSi", "space_group": "Pnma", "share_of_atoms": 0.545, "formation_energy_eV_per_atom": -0.979, "structure_is_from": "the Materials Project"}, {"formula": "ZrPdSi", "space_group": "Pnma", "share_of_atoms": 0.273, "formation_energy_eV_per_atom": -1.042, "structure_is_from": "the Materials Project"}, {"formula": "Pd2Si", "space_group": "P-62m", "share_of_atoms": 0.136, "formation_energy_eV_per_atom": -0.683, "structure_is_from": "the Materials Project"}, {"formula": "Si", "share_of_atoms": 0.045}], "energy_above_that_mixture_meV_per_atom": 11}, "notes_on_the_results": {"notes": ["The formation energy is relative to hcp Hf, ω-Zr (lower in r²SCAN than its usual form), fcc Pd (ferromagnetic in r²SCAN, unlike the real metal; the moments lower that metal by about 10 meV per Pd atom) and diamond Si.", "No lower state came from starting with parallel spins.", "It has no gap, as the valence and conduction bands overlap, by at least 0.32 eV.", "With spin–orbit coupling it has no gap, as the valence and conduction bands overlap by at least 0.29 eV. Without it there is none, as they overlap by at least 0.32 eV. The two overlaps come from different k-points, so a change in them needn't all be the coupling's."]}, "run_times": {"relaxation_and_ground_state": ["The learned potential PET-MAD, first guess at the structure, which DFT may not use (11 atoms): 16 s on 4 vCPUs (AMD EPYC).", "r²SCAN single point, 5 runs (11 atoms): from 11 s (192 k-points, light settings) to 30 s (540 k-points) on 4 vCPUs (AMD EPYC), summing to 95 s.", "r²SCAN relaxation (11 atoms, 240 k-points, 5 steps): 13 s on 16 vCPUs (AMD EPYC).", "r²SCAN single point with band energies, 2 runs (11 atoms, 240 k-points): 8 s (bands at 210 k-points) and 21 s (bands at 768 k-points) on 16 vCPUs (AMD EPYC).", "r²SCAN single point with band energies, 2 runs (11 atoms, 240 k-points): 18 s (bands at 33 k-points) and 21 s (bands at 35 k-points) on 4 vCPUs (AMD EPYC).", "r²SCAN single point with density of states (11 atoms, 135 k-points, 1,080-point k-mesh for the density of states): 12 s on 16 vCPUs (AMD EPYC).", "r²SCAN+SOC single point with density of states (11 atoms, 135 k-points, 1,080-point k-mesh for the density of states): 30 s on 16 vCPUs (AMD EPYC).", "r²SCAN+SOC single point with band energies (11 atoms, 135 k-points, bands at 13 k-points): 14 s on 16 vCPUs (AMD EPYC).", "Together these used 36 vCPU-minutes."]}}